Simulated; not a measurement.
{"series": "dissociative adsorption, as the face changes (reaction: SiF₄(g) → SiF₃* + F*; crystal: 4H-SiC; cover of the other sites: H; site: an atom of a step's edge and a top atom bonded to it)", "what_changes": "the face", "about": "These values are gathered from the members' own records, and the series may have further members that aren't given here. A pair of members is compared in the methods that have both. The methods disagree on it if two put it in opposite orders, each by more than any stated margin, and it's otherwise too close to tell if one is within that margin. Signs are counted likewise. A percentage is null where the mean size is within the margin. Agreement between methods doesn't show that they're right.", "quantities": [{"quantity": "the largest rise on the whole way from the reactants to the products, any desorption included, in eV", "methods_and_checks": ["Plane-wave PAW DFT on slabs in the DFT code, with no zero-point terms. A learned potential proposed the structures, r²SCAN+rVV10 converged them, and any other method is a single point on those. This sort of step missed our check against measurements. Against 3 measured activation energies of hydrides' and HCl's sticking on Si(001) and Ge(001), with zero-point terms added and the lowest of our mechanisms for each, r²SCAN+rVV10 was off by 0.33 eV on average (98% of their mean size), and too low in each. On the same structures the error was 0.26 eV (77%) in HSE06-D3(BJ), 0.21 eV (62%) in rev-vdW-DF2, 0.19 eV (57%) in RPBE. An apparent activation energy of sticking is only a rough measure of the saddle's energy from the gas. RPBE has no dispersion term, so can put a state that dispersion binds, as it does a large adsorbed molecule, far too high. The methods' agreement is therefore also counted without it."], "members": [{"member": "(000-1) with bilayer steps, at an atom of a step's edge and a top atom bonded to it (bare Si and bare C)", "note": "No saddle was found.", "r²SCAN+rVV10": 0.0}, {"member": "(0001) with bilayer steps, at an atom of a step's edge and a top atom bonded to it (bare C and bare Si)", "r²SCAN+rVV10": 0.08, "HSE06-D3(BJ)": 0.07, "rev-vdW-DF2": 0.12, "RPBE": 0.46, "ωB97M-V": 0.05}]}, {"quantity": "the reaction energy, in eV", "methods_and_checks": ["Plane-wave PAW DFT on slabs in the DFT code, with no zero-point terms. A learned potential proposed the structures, r²SCAN+rVV10 converged them, and any other method is a single point on those. This sort of step missed our check against measurements. Against 3 measured activation energies of hydrides' and HCl's sticking on Si(001) and Ge(001), with zero-point terms added and the lowest of our mechanisms for each, r²SCAN+rVV10 was off by 0.33 eV on average (98% of their mean size), and too low in each. On the same structures the error was 0.26 eV (77%) in HSE06-D3(BJ), 0.21 eV (62%) in rev-vdW-DF2, 0.19 eV (57%) in RPBE. An apparent activation energy of sticking is only a rough measure of the saddle's energy from the gas. RPBE has no dispersion term, so can put a state that dispersion binds, as it does a large adsorbed molecule, far too high. The methods' agreement is therefore also counted without it."], "members": [{"member": "(000-1) with bilayer steps, at an atom of a step's edge and a top atom bonded to it (bare Si and bare C)", "r²SCAN+rVV10": -3.53, "HSE06-D3(BJ)": -3.61, "rev-vdW-DF2": -3.29, "RPBE": -2.53, "ωB97M-V": -3.65}, {"member": "(0001) with bilayer steps, at an atom of a step's edge and a top atom bonded to it (bare C and bare Si)", "r²SCAN+rVV10": -2.65, "HSE06-D3(BJ)": -2.71, "rev-vdW-DF2": -2.4, "RPBE": -1.53, "ωB97M-V": -2.76}], "agreement": {"margin": 0.03, "all methods but RPBE": {"on_each_member's_sign": {"agree": 2, "disagree": 0}, "on_each_pair's_order": {"agree": 1, "disagree": 0}}, "all methods": {"on_each_member's_sign": {"agree": 2, "disagree": 0}, "on_each_pair's_order": {"agree": 1, "disagree": 0}}, "HSE06-D3(BJ) against r²SCAN+rVV10": {"on_each_member's_sign": {"agree": 2, "disagree": 0}, "on_each_pair's_order": {"agree": 1, "disagree": 0}, "mean_difference": -0.07, "mean_absolute_difference_as_percent_of_the_mean_size": 2.3, "mean_absolute_difference_in_changes_between_members_as_percent_of_their_mean_size": 2.3}, "rev-vdW-DF2 against r²SCAN+rVV10": {"on_each_member's_sign": {"agree": 2, "disagree": 0}, "on_each_pair's_order": {"agree": 1, "disagree": 0}, "mean_difference": 0.245, "mean_absolute_difference_as_percent_of_the_mean_size": 7.9, "mean_absolute_difference_in_changes_between_members_as_percent_of_their_mean_size": 1.1}, "ωB97M-V against r²SCAN+rVV10": {"on_each_member's_sign": {"agree": 2, "disagree": 0}, "on_each_pair's_order": {"agree": 1, "disagree": 0}, "mean_difference": -0.115, "mean_absolute_difference_as_percent_of_the_mean_size": 3.7, "mean_absolute_difference_in_changes_between_members_as_percent_of_their_mean_size": 1.1}, "RPBE against r²SCAN+rVV10": {"on_each_member's_sign": {"agree": 2, "disagree": 0}, "on_each_pair's_order": {"agree": 1, "disagree": 0}, "mean_difference": 1.06, "mean_absolute_difference_as_percent_of_the_mean_size": 34.3, "mean_absolute_difference_in_changes_between_members_as_percent_of_their_mean_size": 13.6}}}]}